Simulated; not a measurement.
{"formula": "K(HF)(H2PO4)", "space_group": "P2_1/c", "property": "relaxed structure and formation energy", "method": {"name": "r²SCAN", "program": "dft", "known_error": "On oxides and halides in our tests, it missed measured formation enthalpies by 0.07 eV per atom and volumes by 1% on average. Its competing phases and elements may have used any of our builds. Put on one zero, their energies agreed within 0.13 meV per atom in nine of ten, but about one magnetic run in fifty ended in another state."}, "notes": ["The hull is built from a list of measured and predicted phases of these elements, in the same method. Most of those were relaxed by a learned potential and then loosely by DFT, which in a few left the potential's cell as it was.", "The formation energy leaves out zero-point energy, which matters with so much hydrogen.", "A label such as H1 counts that element's sites, in the structure's order.", "The gap in r²SCAN is typically 20 to 30% too narrow, by our tests."], "values": {"formation_energy_eV_per_atom": -1.926, "energy_above_hull_meV_per_atom": 0, "cohesive_energy_eV_per_atom": 4.27, "band_gap_eV": 6.62, "gap_is_direct": true, "least_direct_gap_eV": 6.62, "density_g_per_cm3": 2.3, "volume_Å3_per_atom": 11.28, "magnetic_order": "none", "dimensions_of_bonding": 3, "is_polar": false, "nearest_neighbours_Å": {"H–O": 1.0, "H–F": 1.03, "P–O": 1.51, "K–F": 2.64}, "neighbours": {"K": "3 F (1 at 2.64, 1 at 2.72 and 1 at 3.35 Å) and 6 O at 2.77 to 3.12 Å [1 more O at 3.33 Å]", "H1": "1 F at 1.03 Å and 1 O at 1.34 Å", "H2 and H3": "1 O at 1.00 to 1.01 Å, facing 1 O at 1.57 to 1.63 Å (O–H···O 167 to 176°)", "P": "4 O (1 at 1.51, 1 at 1.52 and 2 at 1.58 Å)", "O1": "1 H at 1.34 Å, 1 P at 1.52 Å and 2 K at 2.77 and 2.94 Å", "O2": "1 H at 1.00 Å, 1 P at 1.58 Å and 1 K at 3.02 Å", "O3": "1 H at 1.01 Å, 1 P at 1.58 Å and 2 K at 2.93 and 3.12 Å", "O4": "1 P at 1.51 Å and 1 K at 2.88 Å", "F": "1 H at 1.03 Å and 3 K (1 at 2.64, 1 at 2.72 and 1 at 3.35 Å, the nearest two 95° apart)"}, "shortest_distances_of_other_pairs_Å": {"K–P": 3.6, "K–K": 3.96}, "lowest_mixture_of_other_formulas": [{"formula": "KH2PO4", "space_group": "Fdd2", "share_of_atoms": 0.72, "formation_energy_eV_per_atom": -1.964, "structure_is_from": "the Materials Project"}, {"formula": "(H3O)F", "space_group": "Pnma", "share_of_atoms": 0.2, "formation_energy_eV_per_atom": -1.333, "structure_is_from": "the Materials Project"}, {"formula": "KPF6", "space_group": "R-3", "share_of_atoms": 0.08, "formation_energy_eV_per_atom": -3.022, "structure_is_from": "the Materials Project"}], "energy_above_that_mixture_meV_per_atom": -4}, "measured": ["Measured at 292 K: a = 6.500 Å, b = 7.612 Å, c = 9.503 Å and β = 101.15° (Krupková et al., Acta Crystallographica C, 2003; COD 2013394). The relaxed volume is 2.2% smaller. In the measured cell, the relaxed fractional coordinates put every atom but H within 0.04 Å of its measured place, and every H within 0.18 Å. A measured place of H is often rough, above all where it was found with X-rays, which hardly see H and put it too near the atom that it is bonded to.", "Measured: volume 11.53 Å³/atom (292 K, diffraction).", "Measured: volume 11.80 Å³/atom (150 K, diffraction).", "Measured: volume 11.91 Å³/atom (250 K, diffraction)."], "structure": {"cell": {"a": 6.418, "b": 7.573, "c": 9.455, "beta": 101.02}, "sites": [["K", "4e", 0.1519, 0.2263, 0.0474], ["H", "4e", 0.1066, 0.5218, 0.2365], ["H", "4e", 0.3721, 0.6724, 0.4647], ["H", "4e", 0.398, -0.0154, 0.3394], ["P", "4e", 0.3844, 0.7056, 0.1709], ["O", "4e", 0.2009, 0.578, 0.1294], ["O", "4e", 0.3601, 0.6326, 0.564], ["O", "4e", 0.4012, 0.1173, 0.3507], ["O", "4e", 0.4085, 0.7207, 0.8218], ["F", "4e", 0.0351, 0.0286, 0.8164]], "relaxed_in": "r²SCAN", "before_relaxation": {"source": "a measured one from the Crystallography Open Database", "space_group": "P2_1/c", "cell": {"a": 6.5, "b": 7.612, "c": 9.503, "beta": 101.15}, "sites": [["K", "4e", 0.1555, 0.2274, 0.0446], ["H", "4e", 0.102, 0.518, 0.249], ["H", "4e", 0.368, 0.668, 0.481], ["H", "4e", 0.405, 0.006, 0.335], ["P", "4e", 0.3834, 0.7048, 0.1701], ["O", "4e", 0.2027, 0.5783, 0.1306], ["O", "4e", 0.3578, 0.6363, 0.5628], ["O", "4e", 0.4064, 0.1171, 0.3515], ["O", "4e", 0.4092, 0.7207, 0.819], ["F", "4e", 0.0348, 0.0259, 0.8157]]}}, "notes_on_the_results": {"notes": ["DFT reaches this structure both by itself and after a learned potential has taken the relaxation's first steps. No distortion of lower symmetry was looked for, except any that an order of spins or orbitals brings, so the crystal may be unstable against one.", "The formation energy is relative to bcc K, H₂ molecules, black P (measured enthalpies usually start from red P or else from white P, which lies higher), O₂ molecules and F₂ molecules.", "Another structure of this formula, a measured one (COD 2013392) in space group P2_1/c too, lies 1 meV per atom above the crystal, which counts as a tie, and its volume is about 5% larger.", "The relaxed crystal is itself among the listed phases, one from the Materials Project, and the Materials Project or the COD lists a sample in its space group.", "No moments survive from a start with parallel spins.", "The band gap is direct, at Γ. The valence bands are as high at a point near k = (0.1, 0, −0.24), to within 0.01 eV. Here k is in the reciprocal axes of the conventional cell."]}, "run_times": {"relaxation_and_ground_state": ["The learned potential PET-MAD, first guess at the structure, which DFT may not use (40 atoms): 15 s on 4 vCPUs (AMD EPYC).", "r²SCAN single point, 3 runs (40 atoms): from 11 s (24 k-points, spin-polarised) to 11 s (90 k-points) on 16 vCPUs (AMD EPYC), summing to 33 s.", "r²SCAN relaxation, 2 runs (40 atoms): 15 s (18 k-points, 10 steps) and 17 s (24 k-points, 9 steps) on 16 vCPUs (AMD EPYC).", "r²SCAN single point with band energies, 2 runs (40 atoms, 24 k-points): 12 s (bands at 31 k-points) and 21 s (bands at 81 k-points) on 16 vCPUs (AMD EPYC).", "Together these used 27 vCPU-minutes."]}}